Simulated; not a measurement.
{"series": "Binding of L, with a charge of −4, to give Ba(II) with 1 × L, at a net charge of −2", "what_changes": "the ligand L", "about": "These values are gathered from the members' own records, and the series may have further members that aren't given here. A pair of members is compared in the methods that have both. The methods disagree on it if two put it in opposite orders, each by more than any stated margin, and it's otherwise too close to tell if one is within that margin. Signs are counted likewise. A percentage is null where the mean size is within the margin. Agreement between methods doesn't show that they're right.", "quantities": [{"quantity": "log₁₀ K of binding, with 12 outer waters", "methods_and_checks": ["Single points in def2-TZVPD and SMD water, with any CCSD(T) in a local approximation (DLPNO) and near its basis limit, on B3LYP-D4's structures and vibrations of the lowest forms that a learned potential proposed, at 25 °C. Any CCSD(T) has ωB97M-V's outer waters. All methods share their arrangements, which scatter by about 6 kJ/mol a solute, so small differences between members may be chance. Against 553 binding constants that were measured, or follow from measured constants, ωB97M-V's values with 12 outer waters were 2.5 powers of ten off on average (50% of their mean size), with a mean error of +1.8. The other methods' average misses were: PBE0-D3(BJ) 3.3, r²SCAN-D4 2.9, CCSD(T) 2.5 (on 131). Between like-charged cases that differ only in the ion or the ligand, the 2741 changes were off by 67% of their measured mean size, and 92% of the 1754 of a power of ten or more had the right sign. Within one oxidation state, the 2708 changes were off by 67% of their measured mean size, and 92% of the 1736 of a power of ten or more had the right sign. The check of ωB97M-V, whose marks were 2 powers of ten, 50% and 85%, was missed."], "members": [{"member": "1-hydroxyethane-1,1-diphosphonate, as C₂H₄O₇P₂⁴⁻", "note": "[Ba(H₂O)₉]²⁺ + C₂H₄O₇P₂⁴⁻ ⇌ [Ba(C₂H₄O₇P₂)(H₂O)₄]²⁻ + 5 H₂O.", "ωB97M-V": 4.6, "PBE0-D3(BJ)": 9.1, "r²SCAN-D4": 6.4}, {"member": "ethylenediaminetetraacetate, as C₁₀H₁₂N₂O₈⁴⁻", "note": "[Ba(H₂O)₉]²⁺ + C₁₀H₁₂N₂O₈⁴⁻ ⇌ [Ba(C₁₀H₁₂N₂O₈)(H₂O)₂]²⁻ + 7 H₂O.", "ωB97M-V": 17.2, "PBE0-D3(BJ)": 20.8, "r²SCAN-D4": 18.8}], "agreement": {"margin": 0.5, "all methods": {"on_each_member's_sign": {"agree": 2, "disagree": 0}, "on_each_pair's_order": {"agree": 1, "disagree": 0}}, "PBE0-D3(BJ) against ωB97M-V": {"on_each_member's_sign": {"agree": 2, "disagree": 0}, "on_each_pair's_order": {"agree": 1, "disagree": 0}, "mean_difference": 4.05, "mean_absolute_difference_as_percent_of_the_mean_size": 37.2, "mean_absolute_difference_in_changes_between_members_as_percent_of_their_mean_size": 7.1}, "r²SCAN-D4 against ωB97M-V": {"on_each_member's_sign": {"agree": 2, "disagree": 0}, "on_each_pair's_order": {"agree": 1, "disagree": 0}, "mean_difference": 1.7, "mean_absolute_difference_as_percent_of_the_mean_size": 15.6, "mean_absolute_difference_in_changes_between_members_as_percent_of_their_mean_size": 1.6}}}, {"quantity": "log₁₀ K of binding, with no outer waters", "methods_and_checks": ["Single points in def2-TZVPD and SMD water, with any CCSD(T) in a local approximation (DLPNO) and near its basis limit, on B3LYP-D4's structures and vibrations of the lowest forms that a learned potential proposed, at 25 °C. Each species' form was chosen by ωB97M-V, allowing for outer waters, and so needn't be its lowest without them, or in another method. Against 553 binding constants that were measured, or follow from measured constants, ωB97M-V's values with no outer waters were 9.3 powers of ten off on average (185% of their mean size), with a mean error of +9.3. The other methods' average misses were: PBE0-D3(BJ) 10.0, r²SCAN-D4 10.1, LC-ωPBE-D3(BJ) 10.4, CCSD(T) 9.1 (on 188). Between like-charged cases that differ only in the ion or the ligand, the 2741 changes were off by 121% of their measured mean size, and 93% of the 1754 of a power of ten or more had the right sign. Within one oxidation state, the 2708 changes were off by 120% of their measured mean size, and 93% of the 1736 of a power of ten or more had the right sign. The check of ωB97M-V, whose marks were 2 powers of ten, 50% and 85%, was missed."], "members": [{"member": "1-hydroxyethane-1,1-diphosphonate, as C₂H₄O₇P₂⁴⁻", "note": "[Ba(H₂O)₉]²⁺ + C₂H₄O₇P₂⁴⁻ ⇌ [Ba(C₂H₄O₇P₂)(H₂O)₄]²⁻ + 5 H₂O.", "ωB97M-V": 17.7, "PBE0-D3(BJ)": 19.7, "r²SCAN-D4": 17.9, "LC-ωPBE-D3(BJ)": 19.8}, {"member": "ethylenediaminetetraacetate, as C₁₀H₁₂N₂O₈⁴⁻", "note": "[Ba(H₂O)₉]²⁺ + C₁₀H₁₂N₂O₈⁴⁻ ⇌ [Ba(C₁₀H₁₂N₂O₈)(H₂O)₂]²⁻ + 7 H₂O.", "ωB97M-V": 25.5, "PBE0-D3(BJ)": 26.0, "r²SCAN-D4": 24.0, "LC-ωPBE-D3(BJ)": 27.7}], "agreement": {"margin": 0.5, "all methods": {"on_each_member's_sign": {"agree": 2, "disagree": 0}, "on_each_pair's_order": {"agree": 1, "disagree": 0}}, "PBE0-D3(BJ) against ωB97M-V": {"on_each_member's_sign": {"agree": 2, "disagree": 0}, "on_each_pair's_order": {"agree": 1, "disagree": 0}, "mean_difference": 1.25, "mean_absolute_difference_as_percent_of_the_mean_size": 5.8, "mean_absolute_difference_in_changes_between_members_as_percent_of_their_mean_size": 19.2}, "r²SCAN-D4 against ωB97M-V": {"on_each_member's_sign": {"agree": 2, "disagree": 0}, "on_each_pair's_order": {"agree": 1, "disagree": 0}, "mean_difference": -0.65, "mean_absolute_difference_as_percent_of_the_mean_size": 3.9, "mean_absolute_difference_in_changes_between_members_as_percent_of_their_mean_size": 21.8}, "LC-ωPBE-D3(BJ) against ωB97M-V": {"on_each_member's_sign": {"agree": 2, "disagree": 0}, "on_each_pair's_order": {"agree": 1, "disagree": 0}, "mean_difference": 2.15, "mean_absolute_difference_as_percent_of_the_mean_size": 10.0, "mean_absolute_difference_in_changes_between_members_as_percent_of_their_mean_size": 1.3}}}, {"quantity": "the product's shortest bond from the centre to that ligand, in Å", "methods_and_checks": ["B3LYP-D4 in C-PCM water, with no outer waters. Each species' form was chosen by ωB97M-V, allowing for outer waters, and so needn't be its lowest without them, or in another method."], "members": [{"member": "1-hydroxyethane-1,1-diphosphonate, as C₂H₄O₇P₂⁴⁻", "note": "In [Ba(C₂H₄O₇P₂)(H₂O)₄]²⁻.", "B3LYP-D4": 2.636}, {"member": "ethylenediaminetetraacetate, as C₁₀H₁₂N₂O₈⁴⁻", "note": "In [Ba(C₁₀H₁₂N₂O₈)(H₂O)₂]²⁻.", "B3LYP-D4": 2.682}]}]}